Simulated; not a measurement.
{"formula": "C6H6Br3N", "space_group": "P2_1/m", "property": "Bader charges", "method": {"name": "r²SCAN+rVV10, with Bader's analysis of the density", "program": "our DFT code", "known_error": "In our tests on over 100 crystals, our DFT code's and VASP's mean charges of an element differed by 0.01 e in the median, and by about 0.3 e at most, in perchlorates, where our DFT code's match a calculation with all the electrons."}, "notes": ["Sites are numbered by element in the order of the structure's list, and are given only where an element's atoms differ by 0.05 e or more.", "A Bader charge is not an oxidation state: in a salt it's usually smaller, and in an alloy it also counts how the atoms share the space.", "Our own script averages the atoms' charges, and gives any maximum of the density on a bond between two like atoms of a non-metal or metalloid to those atoms.", "The remaining notes are on the crystal's structure and ground state.", "In a crystal of molecules, the gap in r²SCAN+rVV10 was typically 35 to 45% narrower than by G₀W₀ in our tests."], "structure": {"cell": {"a": 8.303, "b": 6.491, "c": 8.462, "beta": 106.76}, "sites": [["C", "2e", 0.0025, 0.25, 0.4815], ["C", "2e", 0.065, 0.25, 0.6521], ["C", "2e", 0.1129, 0.25, 0.3854], ["C", "2e", 0.2377, 0.25, 0.7258], ["C", "2e", 0.2848, 0.25, 0.4617], ["C", "2e", 0.3497, 0.25, 0.6322], ["H", "2e", 0.0628, 0.25, 0.2522], ["H", "2e", 0.4346, 0.25, 0.9435], ["H", "2e", 0.484, 0.25, 0.6919], ["H", "2e", 0.868, 0.25, 0.422], ["H", "4f", 0.2653, 0.1181, 0.9529], ["N", "2e", 0.3026, 0.25, 0.9045], ["Br", "2e", 0.4371, 0.25, 0.3321], ["Br", "2e", 0.7054, 0.25, 0.0603], ["Br", "2e", 0.9184, 0.25, 0.787]], "relaxed_in": "r²SCAN+rVV10", "starting_structure": "a measured one from the Crystallography Open Database"}, "values": {"mean_charges_e": {"C": 0.04, "H": 0.29, "N": -1.18, "Br": -0.28}, "charges_of_unlike_sites_e": {"C1": 0.03, "C2": -0.08, "C3": 0.03, "C4": 0.31, "C5": -0.09, "C6": 0.05, "H1": 0.1, "H2": 0.49, "H3": 0.11, "H4": 0.11, "H5": 0.48, "Br1": -0.08, "Br2": -0.71, "Br3": -0.04}, "mean_basin_volumes_Å3": {"C": 10.2, "H": 4.8, "N": 12.4, "Br": 38.3}}, "ground_state": {"method": "r²SCAN+rVV10", "program": "our DFT code", "energy_above_hull_meV_per_atom": 183, "magnetic_order": "none"}, "run_times": {"this_property": ["Our DFT code, r²SCAN+rVV10 single point with Bader charges (32 atoms, 90 k-points): 8 s on 16 vCPUs (AMD EPYC)."]}}